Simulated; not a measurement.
{"material": "amorphous Sb₃₈Te₆₂", "family": "selector and phase-change alloys", "design": {"base": "Sb", "second": "Te", "second_percent": 62, "third": null, "third_percent": 0, "fourth": null, "fourth_percent": 0}, "nominal_atomic_percent": {"Sb": 38.0, "Te": 62.0}, "method": "One cell of this glass, which learned potentials quenched from the melt and DFT then relaxed. One cell's values scatter about the glass's. The melts were cooled under a load, which was chosen to bring six trial glasses near their measured densities. So fast a quench leaves more disorder than a real glass has, and the composition may really crystallise or unmix. The cells were relaxed in r²SCAN+rVV10 at one k-point, without spin, first by VASP and then more tightly by our DFT code, which moved this cell's atoms by up to 0.82 Å. The density, the neighbours, the spectrum and HSE06's levels are our DFT code's, of the cells as it left them. The moduli, the formation energy and any dielectric constant are VASP's, of the cells as VASP had left them. A cell counts as relaxed if no force is over 0.15 eV/Å. A learned potential proposes how the ions follow a strain or a field, and directions in which it slides are pinned. That can leave one cell's modulus a fifth too high. The moduli are Voigt's averages, an upper bound. Neighbours are counted within 0.4 Å of the sum of their covalent radii but not across four-membered rings, and their means are over the atoms. The mean bond length averages each kind of bond's median. The formation energy is from the elements' crystals and molecules, whose runs had their own cutoff and k-meshes, with no correction. The electrons' responses are plain r²SCAN's. The spectrum is our DFT code's, of independent electrons on a 2×2×2 mesh, with the empty bands raised by HSE06's shift. Tauc's line is fitted where α is 100,000 to 400,000 per cm. The index is at 1550 nm, from that spectrum alone. The index leaves out the defects' absorption, below the Tauc gap or under 0.25 eV in r²SCAN. From that cut up to the foot of the range of Tauc's fit, or to 0.2 eV above the cut if that is higher, ε₂ is capped by a curve of Tauc's form, (1 − cut/E)², which is scaled to meet the spectrum there, so that ε₂ falls to zero with no step. That shape is a choice. The cut, and the share of ε₂ that the cap keeps, are the whole glass's. A nearly gapless cell's index can be a fifth from the others'. In plain r²SCAN this cell's gap is 0.71 eV at Γ, but 0.54 eV on the spectrum's mesh, so a gap at Γ overstates its band gap.", "check_against_measurements": {"summary": "Against measurements on chalcogenide films and glasses, this method's mean error, and its root-mean-square error in a change, were: density 3% low and 4% (32 cases, and 1 with no value); Young's modulus 14% low and 20% (32 cases); index 7% high and 11% (18 cases); dielectric constant κ 4% high and 24% (8 cases, and 2 with no value); Tauc gap 22% low and 29% (27 cases). Over amorphous materials of all sorts, they were 1% high and 2% for 50 bond lengths, and 1% high and 13% for 53 coordination numbers. Between like materials the Tauc gap did no better than predicting no change. There were too few cases to judge dielectric constant κ. No formation energy or thermal conductivity was compared. The check didn't have the cap on the spectrum, or our DFT code's relaxation, spectra and levels, so the errors with those are untested.", "properties": {"density": {"bar": "met", "least_change_taken_as_resolved": "10%"}, "Young's modulus": {"bar": "missed, with an error in a change of 20%, against a bar of 13% and 44% for predicting no change", "least_change_taken_as_resolved": "22%"}, "refractive index": {"bar": "missed, with an error in a change of 11%, against a bar of 3.5% and 22% for predicting no change", "least_change_taken_as_resolved": "13%"}, "mean bond length": {"bar": "missed, with an error in a change of 2.7% among films, against a bar of 2% and 22% for predicting no change", "least_change_taken_as_resolved": "4%"}, "mean coordination number": {"bar": "missed, with an error in a change of 13% (15% among films), against a bar of 10% and 69% for predicting no change", "least_change_taken_as_resolved": "17%"}}, "failed": {"Tauc gap, between like materials": "an error in a change of 29%, against a bar of 9% and 24% for predicting no change"}}, "atoms_in_the_cell": {"Sb": 38, "Te": 62}, "density_g_per_cm3": 5.92, "youngs_modulus_gpa": null, "mean_coordination": 2.76, "mean_bond_length_angstrom": 2.92, "formation_energy_ev_per_atom": -0.013, "refractive_index": 4.976, "tauc_gap_ev": 0.767, "bulk_modulus_gpa": null, "shear_modulus_gpa": null, "hse06_gap_between_levels_at_gamma_ev": 0.954, "failures": ["It gave no response to a field. As VASP had left it, its Born charges missed their sum rule by over 0.1 e an atom, as a stalled run's can, and it is left out."], "structure_from_the_learned_potential": {"cubic_cell_side_angstrom": 15.004, "positions_angstrom": {"Sb": [[9.454, 6.886, 7.818], [8.353, 8.818, 13.661], [5.393, 8.336, 10.604], [2.769, 1.61, 3.808], [11.864, 0.607, 1.375], [14.554, 12.309, 11.61], [14.325, 13.697, 4.192], [2.221, 7.475, 6.988], [9.839, 1.301, 9.401], [4.722, 5.872, 3.203], [6.979, 2.414, 2.7], [1.293, 8.214, 11.755], [3.389, 4.769, 9.892], [0.435, 9.094, 3.603], [12.924, 12.444, 8.208], [5.611, 12.035, 10.236], [5.46, 3.572, 6.499], [8.093, 1.5, 13.215], [12.068, 6.504, 4.249], [12.292, 8.485, 12.144], [10.92, 10.446, 5.093], [5.566, 0.987, 9.51], [6.792, 12.253, 0.292], [10.552, 12.087, 13.254], [6.268, 5.194, 14.071], [3.183, 12.511, 3.655], [1.527, 10.28, 7.827], [13.835, 7.335, 0.399], [8.549, 9.168, 3.853], [13.165, 4.83, 7.695], [1.221, 14.528, 0.408], [7.571, 13.194, 7.459], [14.128, 2.182, 13.263], [4.061, 8.63, 14.998], [10.353, 5.06, 12.654], [14.877, 1.27, 7.635], [4.037, 14.591, 11.567], [10.072, 14.4, 4.564]], "Te": [[8.033, 14.493, 10.701], [2.658, 3.397, 12.671], [11.896, 12.942, 2.565], [13.321, 2.756, 9.558], [6.931, 12.013, 4.909], [9.841, 9.994, 11.408], [2.385, 6.906, 1.603], [12.586, 14.841, 6.667], [7.726, 13.874, 2.909], [3.722, 6.745, 12.622], [12.556, 8.947, 2.829], [6.984, 10.098, 8.701], [4.662, 13.564, 7.937], [10.243, 11.523, 7.736], [5.263, 0.501, 13.871], [2.447, 12.327, 13.483], [9.259, 10.884, 0.698], [9.636, 6.7, 2.802], [14.331, 3.269, 5.635], [1.314, 9.864, 14.247], [7.337, 7.831, 5.985], [0.974, 13.514, 9.351], [14.09, 9.831, 10.059], [1.914, 14.539, 5.643], [8.285, 3.706, 9.305], [7.367, 4.659, 4.386], [14.526, 6.21, 12.833], [11.719, 8.217, 6.676], [1.623, 1.127, 11.276], [12.099, 13.559, 10.697], [5.101, 10.688, 2.038], [12.949, 10.89, 14.128], [5.375, 1.155, 4.968], [0.151, 6.729, 5.116], [5.126, 6.497, 8.389], [13.621, 14.496, 13.951], [10.414, 4.444, 6.671], [9.21, 14.773, 0.2], [14.562, 10.891, 5.685], [13.732, 4.917, 1.888], [8.488, 3.76, 0.145], [4.58, 3.541, 1.555], [6.607, 7.346, 0.91], [3.978, 10.703, 6.392], [8.372, 0.799, 6.684], [11.537, 6.267, 10.309], [3.199, 2.419, 8.21], [3.267, 10.309, 10.367], [6.03, 10.466, 13.062], [0.921, 6.096, 9.229], [1.303, 2.709, 0.045], [6.256, 3.296, 11.223], [0.761, 12.143, 2.104], [3.437, 8.815, 4.407], [12.177, 3.494, 14.969], [3.145, 4.655, 5.31], [14.708, 1.159, 2.545], [3.909, 14.701, 1.955], [7.809, 6.486, 11.894], [10.993, 7.314, 14.584], [10.53, 1.966, 3.587], [10.859, 2.0, 12.176]]}}, "structure_relaxed_by_dft": {"cubic_cell_side_angstrom": 15.207, "positions_angstrom": {"Sb": [[9.593, 6.796, 8.048], [8.561, 8.94, 13.842], [5.397, 8.448, 10.785], [2.966, 1.748, 3.86], [12.147, 0.566, 1.539], [14.741, 12.633, 11.87], [14.675, 13.757, 4.213], [2.085, 7.677, 7.111], [10.35, 0.93, 9.749], [4.904, 6.113, 3.171], [7.204, 2.649, 2.302], [1.284, 8.345, 11.948], [3.342, 4.922, 10.125], [0.331, 9.204, 3.656], [13.139, 12.676, 8.397], [5.534, 12.143, 10.369], [5.452, 3.684, 6.648], [8.013, 1.445, 13.285], [12.016, 6.289, 4.405], [12.421, 8.666, 12.349], [10.923, 10.493, 5.332], [5.806, 0.934, 9.584], [6.918, 12.325, 0.264], [10.744, 12.174, 13.758], [6.391, 5.407, 14.123], [3.449, 12.996, 3.657], [1.328, 10.472, 7.89], [13.621, 7.543, 0.459], [8.343, 9.593, 4.322], [13.373, 4.711, 7.765], [1.204, 14.888, 0.45], [7.87, 13.204, 7.738], [14.208, 2.325, 13.503], [4.206, 8.796, 15.198], [10.138, 4.823, 11.905], [15.116, 1.189, 7.696], [4.045, 14.843, 11.532], [10.241, 14.436, 4.63]], "Te": [[8.107, 14.622, 10.871], [2.688, 3.506, 12.973], [12.249, 13.064, 2.64], [13.5, 2.6, 9.608], [7.186, 12.141, 5.116], [9.949, 10.324, 11.679], [2.525, 7.068, 1.697], [12.896, 14.93, 6.659], [8.09, 14.08, 2.757], [3.717, 6.864, 12.805], [12.18, 8.702, 2.905], [7.025, 10.202, 8.946], [4.96, 13.793, 7.987], [10.506, 11.472, 7.987], [5.319, 0.336, 13.886], [2.069, 12.37, 13.407], [9.406, 10.959, 0.788], [9.578, 6.546, 2.989], [14.698, 3.271, 5.722], [1.339, 9.907, 14.456], [7.389, 7.82, 6.257], [0.81, 13.895, 9.622], [14.334, 10.061, 10.391], [2.131, 14.824, 5.625], [8.597, 3.701, 9.651], [7.725, 4.761, 4.163], [14.591, 6.506, 13.05], [11.755, 8.156, 6.724], [1.752, 1.337, 11.405], [11.992, 13.817, 10.703], [5.208, 10.901, 2.021], [13.166, 10.861, 14.354], [5.629, 1.437, 4.896], [0.021, 6.915, 5.285], [5.09, 6.562, 8.643], [13.831, 14.822, 14.128], [10.566, 4.355, 6.893], [9.397, 15.1, 0.379], [14.611, 10.955, 5.702], [13.866, 5.034, 1.861], [8.585, 3.854, 15.125], [4.739, 3.842, 1.45], [6.765, 7.502, 0.838], [3.638, 11.043, 6.308], [8.672, 0.597, 6.863], [11.826, 6.378, 10.26], [3.41, 2.577, 8.327], [3.255, 10.421, 10.425], [6.166, 10.619, 13.221], [0.896, 6.217, 9.341], [1.263, 2.735, 0.075], [6.462, 3.314, 11.49], [1.1, 12.305, 2.177], [3.178, 9.124, 4.312], [12.309, 3.489, 0.169], [3.324, 4.916, 5.293], [15.02, 1.078, 2.619], [4.037, 0.002, 1.843], [7.826, 6.819, 11.932], [11.032, 7.062, 14.518], [10.875, 1.826, 3.807], [11.046, 1.917, 12.444]]}}, "structure_as_vasp_had_left_it": {"cubic_cell_side_angstrom": 15.185, "positions_angstrom": {"Sb": [[9.569, 6.846, 8.074], [8.5, 8.943, 13.799], [5.421, 8.466, 10.708], [2.919, 1.67, 3.781], [12.136, 0.564, 1.494], [14.688, 12.629, 11.79], [14.603, 13.832, 4.199], [2.103, 7.567, 7.07], [10.174, 1.206, 9.746], [4.826, 6.035, 3.13], [7.252, 2.608, 2.405], [1.299, 8.312, 11.944], [3.409, 4.902, 10.136], [0.331, 9.14, 3.649], [13.152, 12.599, 8.344], [5.571, 12.177, 10.385], [5.376, 3.651, 6.61], [8.073, 1.488, 13.303], [11.997, 6.3, 4.399], [12.469, 8.834, 12.339], [10.956, 10.51, 5.257], [5.756, 0.962, 9.609], [6.826, 12.341, 0.282], [10.629, 12.257, 13.62], [6.377, 5.317, 14.178], [3.354, 12.861, 3.618], [1.356, 10.37, 7.859], [13.865, 7.427, 0.385], [8.345, 9.626, 4.278], [13.346, 4.763, 7.839], [1.279, 14.689, 0.363], [7.825, 13.254, 7.711], [14.273, 2.255, 13.434], [4.098, 8.768, 15.179], [10.429, 5.326, 12.451], [15.034, 1.201, 7.741], [4.014, 14.779, 11.551], [10.156, 14.458, 4.61]], "Te": [[8.097, 14.638, 10.857], [2.72, 3.469, 12.927], [12.179, 13.072, 2.613], [13.403, 2.633, 9.673], [7.133, 12.125, 5.105], [9.993, 10.229, 11.597], [2.46, 7.0, 1.643], [12.826, 14.925, 6.682], [8.02, 14.077, 2.707], [3.74, 6.851, 12.762], [12.209, 8.675, 2.833], [7.06, 10.231, 8.934], [4.902, 13.736, 7.992], [10.477, 11.507, 7.916], [5.292, 0.313, 13.88], [2.319, 12.433, 13.546], [9.338, 10.975, 0.726], [9.543, 6.513, 2.99], [14.573, 3.293, 5.761], [1.298, 9.956, 14.429], [7.401, 7.872, 6.257], [0.839, 13.838, 9.541], [14.254, 10.015, 10.31], [2.069, 14.804, 5.618], [8.551, 3.644, 9.504], [7.684, 4.786, 4.223], [14.659, 6.354, 13.02], [11.738, 8.186, 6.711], [1.732, 1.321, 11.355], [12.141, 13.692, 10.744], [5.155, 10.845, 2.049], [13.07, 11.044, 14.329], [5.575, 1.376, 4.862], [15.175, 6.849, 5.266], [5.13, 6.546, 8.573], [13.851, 14.725, 14.106], [10.566, 4.409, 6.908], [9.361, 15.015, 0.319], [14.654, 10.933, 5.702], [13.898, 4.983, 1.854], [8.631, 3.868, 15.17], [4.771, 3.74, 1.416], [6.702, 7.486, 0.839], [3.709, 10.943, 6.363], [8.57, 0.663, 6.766], [11.808, 6.599, 10.317], [3.356, 2.553, 8.332], [3.293, 10.406, 10.477], [6.172, 10.593, 13.193], [0.931, 6.17, 9.388], [1.295, 2.677, 0.053], [6.478, 3.29, 11.414], [0.95, 12.275, 2.134], [3.198, 9.028, 4.369], [12.352, 3.501, 0.068], [3.208, 4.792, 5.213], [14.946, 1.093, 2.582], [4.073, 15.016, 1.835], [7.904, 6.658, 11.94], [11.041, 7.229, 14.676], [10.781, 1.857, 3.717], [10.964, 1.799, 12.495]]}}, "notes_on_the_results": {"why_null": "Values of youngs_modulus_gpa, bulk_modulus_gpa and shear_modulus_gpa that aren't known to be sound are left out."}, "run_times": ["melt and quench on a learned NEP in LAMMPS, and an anneal on PET-MAD-S 1.6, 6 runs (100 atoms): 1,080 to 1,484 s each on 4 vCPUs (AMD EPYC).", "r²SCAN+rVV10 relaxation in our DFT code, 6 runs (100 atoms): 69 to 336 s each on 8 vCPUs (AMD EPYC, Intel Xeon).", "r²SCAN optical spectrum and HSE06 levels in our DFT code, 6 runs (100 atoms): 127 to 329 s each on 16 vCPUs (AMD EPYC, Intel Xeon)."]}